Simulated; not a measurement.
{"formula": "Ti5Zn4Ga", "space_group": "P4/mmm", "property": "orbital make-up of the electronic states", "method": {"name": "r²SCAN, with Löwdin's projections of the states", "program": "our DFT code", "known_error": "In our tests on 61 crystals, our DFT code and VASP agreed within 0.05 eV on a centre and 1 point on a share nine times in ten, but another choice of orbitals often changes a share by 10 to 60% of itself, and typically moves a centre by 0.1 eV, or by 0.3 for an early metal's d and 0.7 for a metal's p."}, "notes": ["Our DFT code projects the states on free atoms' orbitals, made orthogonal by Löwdin's method, and our own script averages over energy, so counts and shares are approximate.", "A shell's centre is the mean energy of the middle 80% of its filled states, over all its element's atoms, and its marks are the means around their 10% and 90% points. Its count includes its share of the bonds, so a formally empty shell has one too.", "In our tests against measurement (in arXiv:1505.05245 and arXiv:2007.11150), r²SCAN put the d states of Zn and Cd 1.6 to 3.2 eV too high.", "Energies are from the Fermi level, and states are counted down to −17 eV. A shell may have gaps between its marks, so its centre is a mean and needn't be a level. Weight in a distant band can pull a mark far out, and the centre too.", "Densities of states are of both spins, and are converged to about 5%, except beside narrow peaks and in dips. Those at the Fermi level are averaged over about 0.1 eV, so beside a steep edge they take in its tail.", "The rest of the states lies in shells that aren't named, such as most elements' outer s, or in no orbital, as between the atoms. Most metals' empty p shells aren't projected on, so their neighbours' counts and shares take in part of that weight.", "The remaining notes are on the crystal's structure and ground state.", "r²SCAN can give a metal moments that are too large, or that the real one lacks, and can choose the wrong order."], "caution": "The crystal's structure or ground state is in some doubt; see the notes after the results.", "values": {"filled_shells": {"Ti 3d": {"electrons_per_atom": 3.1, "centre_eV": -1.56, "lower_mark_eV": -4.3, "upper_mark_eV": -0.4}, "Zn 3d": {"electrons_per_atom": 9.9, "centre_eV": -7.26, "lower_mark_eV": -7.6, "upper_mark_eV": -6.9}, "Ga 4s": {"electrons_per_atom": 1.1, "centre_eV": -7.02, "lower_mark_eV": -9.7, "upper_mark_eV": -3.3}, "Ga 4p": {"electrons_per_atom": 2.5, "centre_eV": -3.36, "lower_mark_eV": -7.7, "upper_mark_eV": -1.2}}, "states_at_the_fermi_level_per_eV_per_atom": 0.46, "mean_states_per_eV_per_atom_in_ranges_from_the_fermi_level": {"−1.5 to 0 eV": 0.76, "−0.3 to 0 eV": 0.49, "0 to 0.3 eV": 0.48, "0 to 1.5 eV": 0.74}, "shares_at_the_fermi_level_percent": {"Ti 3d": 81, "Ga 4p": 3, "Zn 3d": 1, "the rest": 14}, "states_at_the_fermi_level_per_eV_per_atom_of_its_element": {"Ti 3d": 0.74, "Zn 3d": 0.014, "Ga 4s": 0.013, "Ga 4p": 0.14}}, "structure": {"cell": {"a": 2.807, "c": 19.54}, "sites": [["Ti", "1a", 0, 0, 0], ["Ti", "2g", 0, 0, 0.1992], ["Ti", "2g", 0, 0, 0.398], ["Zn", "2h", 0.5, 0.5, 0.0995], ["Zn", "2h", 0.5, 0.5, 0.2986], ["Ga", "1d", 0.5, 0.5, 0.5]], "relaxed_in": "r²SCAN", "starting_structure": "a calculated one from the Alexandria database"}, "ground_state": {"method": "r²SCAN", "program": "our DFT code", "energy_above_hull_meV_per_atom": 20, "magnetic_order": "ferrimagnetic", "kind_of_order_is_decided_in_this_method": false}, "notes_on_the_results": {"notes": ["Within 1.5 eV of the Fermi level the density of states, per eV and atom and averaged over about 0.1 eV, is highest (1.08) at −1.00 eV. It stays above half of that from −2.12 to −0.28 eV, which reaches beyond those 1.5 eV. Within 1.5 eV of the Fermi level it is lowest (0.46) at the Fermi level.", "The remaining notes are on the crystal's structure and ground state.", "The magnetic order is undecided, since the lowest states are too close to rank with confidence."]}, "run_times": {"this_property": ["Our DFT code, r²SCAN single point with density of states (10 atoms, 507 k-points, 2,116-point k-mesh for the density of states, spin-polarised): 2.1 min on 16 vCPUs (AMD EPYC)."]}}